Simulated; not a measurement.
{"molecule": "MoClI", "what": "The cross section and rate for the ionisation of chloroiodomolybdenum by electrons, with its polarisability, in the gas", "formula": "ClIMo", "about": "Each species is calculated as one molecule in vacuum, in its lowest form found. Molecules are chosen to fill series, and some have never been made.", "series": ["The ions of MClI, in the gas", "The ions of MoClX, in the gas", "The ions of MoOₙClI, in the gas", "The ions of MoClₙI, in the gas", "The ions of MoCl₂₋ₙIₙ, in the gas"], "method": {"structure": "The lowest form found of the neutral, a quintet, from starts that the learned potential OrbMol-v2 proposed. It was relaxed in ωB97X-D3(BJ), in PySCF.", "cross_section": "The binary-encounter-Bethe (BEB) model of Kim and Rudd (Phys. Rev. A 50, 3954), a formula with no fitted constant, on the binding and kinetic energies of Hartree–Fock orbitals from PySCF 2.15.1. Those are in def2-TZVP. The level with the largest share (69%) of the orbital that ωB97X-D3(BJ)'s ion lacks is moved to ωB97M-V's vertical ionisation energy, as is any that lies above that, and the others keep Hartree–Fock's energies, which are often too deep. The rates depend strongly on those levels, so they're rougher than the peak. It's the total over all the ions that a collision gives, but leaves out excitation followed by autoionisation. Orbitals of like energies are listed together. Atoms beyond Ne have that basis uncontracted, and SBKJC core potentials, after Huo and Kim (Chem. Phys. Lett. 319, 576). Ionisation from those cores is left out.", "on_G₀W₀'s_levels": "The same sum, on ωB97X-D3(BJ)'s orbitals in that basis, with their binding energies from PySCF's G₀W₀ (density-fitted, by analytic continuation), and with no level moved. Each estimates a band of the photoelectron spectrum, without spin–orbit coupling, though beyond about 20 eV a real band often breaks up into satellites. Levels that DFT puts deeper than 40 eV only keep DFT's energies, and are marked so. A level's make-up is Löwdin's, in the free atoms' orbitals. Each spin has levels of its own, which only roughly stand for the ion's multiplets.", "dipole_and_polarisability": "ωB97M-V without its VV10 term, in PySCF, with all electrons in x2c-TZVPPall and diffuse functions. The polarisability is the electronic part alone, from the dipole in small static fields."}, "checks_against_measurements": ["On 1 measured peak cross section of a transition metal's compound, BEB on Hartree–Fock's levels is off by 0.30 Å² (2.0%), but that is too few to judge. BEB on G₀W₀'s levels is off by 9.7%.", "The rates, and the cross sections away from the peak, aren't checked.", "On 23 measured first photoelectron bands of transition metals' compounds (mostly closed shells), G₀W₀ is off by a mean of 0.25 eV (2.6%) and at most 0.7 eV, which passes the limit of 5% that was set beforehand. Their deeper levels aren't checked.", "On 16 measured polarisabilities (of hydrides, halides, three metallocenes and OsO4), ωB97M-V is off by a mean of 0.31 Å³ (3.6%), which passes the limit of 6% that was set beforehand, as do its trends. It had no case like this one, so this counts as unchecked."], "vertical_ionisation_energy_eV": {"ωB97M-V": 8.59, "PBE0-D3(BJ)": 8.44, "r²SCAN-D4": 8.27, "B2GP-PLYP-D3(BJ)": 8.35, "CCSD(T)": 8.37}, "Hartree–Fock_orbitals_[binding_eV,kinetic_eV,electrons]": [[9.5, 24.9, 1, "moved to the ionisation energy"], [9.8, 20.4, 1], [10.3, 12.9, 2], [10.5, 24.9, 1], [11.3, 35.7, 1], [11.4, 16.9, 1], [11.6, 25.8, 1], [12.3, 39.4, 1], [12.5, 22.2, 2], [12.9, 47.7, 1], [13.5, 34.1, 1], [13.7, 25.4, 1], [14.1, 37.2, 1], [14.6, 34.1, 1], [23.9, 11.1, 2], [28.7, 15.7, 2], [47.1, 51.4, 1], [48.4, 50.4, 2], [54.9, 49.6, 3], [80.1, 33.1, 1], [85.4, 32.4, 1]], "BEB_cross_section_Å²": {"10 eV": 0.175, "12 eV": 1.1, "15 eV": 3.36, "20 eV": 6.73, "30 eV": 10.5, "50 eV": 12.9, "70 eV": 13.1, "100 eV": 12.3, "200 eV": 9.34, "500 eV": 5.32, "1000 eV": 3.18}, "its_peak": {"eV": 62, "Å²": 13.1}, "BEB_rate_coefficient_for_Maxwellian_electrons_m³_per_s": {"kT = 2 eV": {"value": 5.8e-16, "with_the_methods'_highest_and_lowest_ionisation_energies": [5.8e-16, 6.3e-16]}, "kT = 3 eV": {"value": 4.3e-15, "with_the_methods'_highest_and_lowest_ionisation_energies": [4.3e-15, 4.5e-15]}, "kT = 5 eV": {"value": 2.5e-14, "with_the_methods'_highest_and_lowest_ionisation_energies": [2.5e-14, 2.5e-14]}, "kT = 10 eV": {"value": 1.1e-13, "with_the_methods'_highest_and_lowest_ionisation_energies": [1.1e-13, 1.1e-13]}}, "on_G₀W₀'s_levels": {"G₀W₀_levels_[binding_eV,kinetic_eV,electrons,make-up]": [[8.5, 39.1, 1, "45% Mo 4d, 42% I 5p"], [8.9, 33.0, 1, "41% Mo 4d, 23% I 5p"], [9.5, 38.9, 1, "61% Mo 4d, 29% I 5p"], [9.6, 45.2, 1, "70% Mo 4d"], [10.0, 13.6, 2, "92% I 5p"], [10.5, 26.1, 1, "48% I 5p, 30% Mo 4d"], [10.8, 30.2, 1, "48% Mo 4d, 43% I 5p"], [10.9, 18.3, 1, "73% I 5p"], [11.2, 23.4, 1, "60% I 5p, 21% Mo 4d"], [11.8, 22.9, 2, "86% Cl 3p"], [12.4, 28.0, 2, "65% Cl 3p, 31% Mo 4d"], [12.9, 26.0, 1, "79% Cl 3p"], [13.2, 29.1, 1, "64% Cl 3p, 25% Mo 4d"], [20.7, 11.3, 2, "92% I 5s"], [24.4, 15.8, 2, "91% Cl 3s"], [44.2, 50.8, 2, "100% Mo 4p", "DFT's"], [44.9, 49.8, 1, "98% Mo 4p", "DFT's"], [47.5, 50.0, 3, "99% Mo 4p", "DFT's"], [71.9, 33.2, 1, "99% Mo 4s", "DFT's"], [74.4, 33.0, 1, "99% Mo 4s", "DFT's"]], "BEB_cross_section_Å²": {"10 eV": 0.274, "12 eV": 1.58, "15 eV": 4.36, "20 eV": 8.02, "30 eV": 12.2, "50 eV": 14.7, "70 eV": 14.8, "100 eV": 13.9, "200 eV": 10.5, "500 eV": 5.92, "1000 eV": 3.53}, "its_peak": {"eV": 60, "Å²": 14.9}, "BEB_rate_coefficient_for_Maxwellian_electrons_m³_per_s": {"kT = 2 eV": 7.9e-16, "kT = 3 eV": 5.5e-15, "kT = 5 eV": 3e-14, "kT = 10 eV": 1.3e-13}, "agreement": "Its first level, at 8.51 eV, is 2% below ωB97M-V's vertical ionisation energy without its spin–orbit shift. Its peak is 14% above that on Hartree–Fock's levels, and its rate at kT = 3 eV is 29% above theirs."}, "in_ωB97M-V": {"dipole_moment_D": 2.76, "mean_polarisability_Å³": 14.1}, "atoms_in_ωB97X-D3(BJ)_Å": "Mo 0.000 0.000 0.000; Cl 2.246 -0.067 -0.275; I -1.839 0.305 -1.782", "run_times": ["ωB97X-D3(BJ) relaxations of a neutral species, with its vibrations, and its single points in four functionals and with spin–orbit coupling, and its ions at that structure, its Hartree–Fock orbitals and its dipole in small fields, in PySCF (3 atoms): 818 s on 4 vCPUs (Intel Xeon).", "ωB97X-D3(BJ) single points of a neutral and its cation, with the neutral's Hartree–Fock orbitals and G0W0 levels, in PySCF (3 atoms): 76 s on 4 vCPUs (Intel Xeon)."]}